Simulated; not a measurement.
{"formula": "CeHO", "space_group": "R-3m", "property": "Bader charges", "method": {"name": "r²SCAN, with Bader's analysis of the density", "program": "our DFT code", "known_error": "In our tests on over 100 crystals, our DFT code's and VASP's mean charges of an element differed by 0.01 e in the median, and by about 0.3 e at most, in perchlorates, where our DFT code's match a calculation with all the electrons."}, "notes": ["A Bader charge is not an oxidation state: in a salt it's usually smaller, and in an alloy it also counts how the atoms share the space.", "Our own script averages the atoms' charges, and gives any maximum of the density on a bond between two like atoms of a non-metal or metalloid to those atoms.", "The remaining notes are on the crystal's structure and ground state.", "r²SCAN leaves the 4f electron of trivalent Ce at the Fermi level, which can make an insulator a metal. A partly filled 4f shell has several states in r²SCAN, and a calculation can end in one that is up to 0.1 eV per atom above the lowest.", "Beside the open 4f shell of trivalent Ce, Eu or Yb, the gap in r²SCAN usually opens at the 4f levels, and was 4 to 8 times too narrow in our tests on five oxides.", "r²SCAN can choose the wrong magnetic order, or give one to a crystal that really has none."], "caution": "The crystal's structure or ground state is in some doubt; see the notes after the results.", "values": {"mean_charges_e": {"Ce": 2.03, "O": -1.35, "H": -0.68}, "mean_basin_volumes_Å3": {"Ce": 19.0, "O": 14.9, "H": 10.8}}, "structure": {"cell": {"a": 3.966, "c": 19.704}, "sites": [["Ce", "6c", 0, 0, 0.2433], ["O", "6c", 0, 0, 0.1207], ["H", "6c", 0, 0, 0.37]], "relaxed_in": "r²SCAN", "starting_structure": "a calculated one, made by putting other elements into a structure from the Materials Project or the Crystallography Open Database and relaxing it with the learned potential PET-OMat"}, "ground_state": {"method": "r²SCAN", "program": "our DFT code", "energy_above_hull_meV_per_atom": 18, "magnetic_order": "antiferromagnetic", "kind_of_order_is_decided_in_this_method": false}, "notes_on_the_results": {"notes": ["The remaining notes are on the crystal's structure and ground state.", "The crystal lies 18 meV per atom above another structure of this formula, one built by analogy with a form of NdOH, in space group P4/nmm.", "The magnetic order is undecided, since the states that were compared may fill their orbitals differently.", "In its magnetic order, a distortion strains the crystal by up to 0.9% and shifts atoms by up to 0.02 Å, which is averaged out in the structure that is given."]}, "run_times": {"this_property": ["Our DFT code, r²SCAN single point with Bader charges (12 atoms, 256 k-points, spin-polarised): 64 s on 16 vCPUs (AMD EPYC)."]}}